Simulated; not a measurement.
{"formula": "CaPd4AlSn2", "space_group": "R-3m", "property": "Bader charges", "method": {"name": "r²SCAN, with Bader's analysis of the density", "program": "our DFT code", "known_error": "In our tests on over 100 crystals, our DFT code's and VASP's mean charges of an element differed by 0.01 e in the median, and by about 0.3 e at most, in perchlorates, where our DFT code's match a calculation with all the electrons."}, "notes": ["Sites are numbered by element in the order of the structure's list, and are given only where an element's atoms differ by 0.05 e or more.", "A Bader charge is not an oxidation state: in a salt it's usually smaller, and in an alloy it also counts how the atoms share the space.", "Our own script averages the atoms' charges, and gives any maximum of the density on a bond between two like atoms of a non-metal or metalloid to those atoms.", "Electrons between the atoms, as in an electride, count as an atom's unless the density has a maximum there.", "The values leave out spin–orbit coupling."], "structure": {"cell": {"a": 4.518, "c": 25.412}, "sites": [["Ca", "3a", 0, 0, 0], ["Pd", "6c", 0, 0, 0.1377], ["Pd", "6c", 0, 0, 0.4037], ["Al", "3b", 0, 0, 0.5], ["Sn", "6c", 0, 0, 0.2474]], "relaxed_in": "r²SCAN", "starting_structure": "a calculated one from the Alexandria database"}, "values": {"mean_charges_e": {"Ca": 1.42, "Pd": -0.98, "Al": 1.82, "Sn": 0.34}, "charges_of_unlike_sites_e": {"Pd1": -0.82, "Pd2": -1.14}, "mean_basin_volumes_Å3": {"Ca": 14.0, "Pd": 21.7, "Al": 6.9, "Sn": 21.1}}, "ground_state": {"method": "r²SCAN", "program": "our DFT code", "energy_above_hull_meV_per_atom": 66, "magnetic_order": "none"}, "run_times": {"this_property": ["Our DFT code, r²SCAN single point with Bader charges (8 atoms, 722 k-points): 47 s on 4 vCPUs (AMD EPYC)."]}}